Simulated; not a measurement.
{"formula": "CaAgRuF6", "space_group": "P4_2nm", "property": "magnetic ordering temperature, exchange couplings and magnons", "method": {"name": "r²SCAN fit to collinear orders' energies, with a classical Monte Carlo", "program": "The DFT code and UppASD 6.0.2", "known_error": "On insulators in our tests, it came within a quarter of the measured ordering temperature for 8 of 17, and was mostly too high."}, "notes": ["These values belong to the calculated collinear order, which may well not be the real one, and another order would have others.", "The couplings are from the energies of collinear orders, with the relaxed crystal held. 12 runs were made, in cells of up to 36 atoms. The k-meshes have 32 to 64 points.", "The model leaves out anisotropy, which can hold a collinear order against a small gain.", "The Curie–Weiss temperature is much rougher than an ordering temperature, and can have the wrong sign where couplings compete.", "A coupling's neighbours are the number of such pairs that an atom of its first site has, on average.", "With the same couplings, quantum spins S would have mean-field and Curie–Weiss temperatures (S + 1)/S times as large as these classical ones.", "The remaining notes are on the crystal's structure and ground state.", "r²SCAN can choose the wrong magnetic order, or give one to a crystal that really has none."], "caution": "Some of these results are doubtful; see the notes after them.", "values": {"curie_temperature_K": null, "mean_field_temperature_K": null, "curie_weiss_temperature_K": -0.14, "model_keeps_the_order": false, "magnon_bandwidth_meV": null, "mean_spins_with_what_they_induce_μB": {"Ru": 1.0}, "chief_couplings": [{"pair": "Ru–Ru", "distance_Å": 5.11, "neighbours": 4, "J_meV": 0.01}, {"pair": "Ru–Ru", "distance_Å": 6.33, "neighbours": 4, "J_meV": -0.02}, {"pair": "Ru–Ru", "distance_Å": 6.33, "neighbours": 4, "J_meV": 0.0}, {"pair": "Ru–Ru", "distance_Å": 7.23, "neighbours": 2, "J_meV": -0.01}]}, "structure": {"cell": {"a": 5.111, "c": 10.389}, "sites": [["Ag", "2a", 0, 0, 0], ["Ca", "2a", 0, 0, 0.3299], ["Ru", "2a", 0, 0, 0.6651], ["F", "4c", 0.1764, 0.1764, 0.5142], ["F", "4c", 0.1905, 0.1905, 0.8071], ["F", "4c", 0.2252, 0.2252, 0.1734]], "relaxed_in": "r²SCAN", "starting_structure": "a calculated one from the Alexandria database"}, "ground_state": {"method": "r²SCAN", "program": "dft", "energy_above_hull_meV_per_atom": 70, "magnetic_order": "ferromagnetic", "kind_of_order_is_decided_in_this_method": false}, "notes_on_the_results": {"notes": ["They are fitted to E = −Σ J e·e over pairs of unit vectors, so a positive J favours parallel spins. There are 4 couplings, out to 7.2 Å, which take in those of longer bonds. The fit has no separate term for one bond within that reach, at 7.23 Å, so its coupling is either missing or taken in by others. The fit misses the energies by 0.00 meV per spin, where those energies span 0.10 meV per spin. One of the orders lies 0.05 meV per spin below the calculated order.", "All of one atom's couplings add up to: Ru −0.03 meV.", "Cooled in UppASD, the model ends in another collinear order, 0.05 meV per spin below this order. In that state the Ru–Ru pairs at 6.33 Å that are parallel in this order have a mean cosine of −1.00.", "In a classical Monte Carlo (UppASD) the cooled state orders at 0.19 K, against 0.29 K in mean field. Since that state isn't the collinear order that was calculated, neither of its temperatures is given as a value.", "The remaining notes are on the crystal's structure and ground state.", "The magnetic order is undecided, since the lowest states are too close to rank with confidence.", "Without a U, the gap in r²SCAN of a compound with moments on an open d shell can be several times too narrow.", "The ground state leaves out spin–orbit coupling, which is strong on Ru, and can change or remove the moments, and with them the order and any gap."]}, "run_times": {"this_property": ["r²SCAN single point, 2 runs (18 atoms, 64 k-points, spin-polarised): 28 to 39 s each on 4 vCPUs (AMD EPYC).", "r²SCAN single point, 10 runs (36 atoms, spin-polarised): from 15 s to 38 s (both of those: 32 k-points) on 16 vCPUs (AMD EPYC), summing to 3.8 min.", "UppASD, classical Heisenberg Monte Carlo temperature scan with the model's ground state (2 spins and 14 couplings per cell, supercells of some thousands of spins): 35 s on 16 vCPUs (AMD EPYC).", "Together these used 74 vCPU-minutes."]}}